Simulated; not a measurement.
{"formula": "Li2NpO3", "space_group": "Cmmm", "property": "relaxed structure and formation energy", "method": {"name": "r²SCAN", "program": "dft", "known_error": "On compounds of Pa to Cm in our tests, with or without rVV10, it missed over 50 measured formation enthalpies by 0.07 to 0.08 eV per atom and 147 volumes by 2.2% on average."}, "notes": ["A learned potential took the relaxation's first steps, and DFT finished it. No distortion of lower symmetry was looked for, except any that an order of spins or orbitals brings, so the crystal may be unstable against one.", "The values with spin–orbit coupling rest on a further run, with no atom moved and the spins started along c. All the others leave it out. With Pa to Cm we haven't tested the coupling's effect on the formation energy against measurement, and it can differ much between functionals and between programs.", "The hull is built from a list of measured and predicted phases of these elements, in the same method. Most of those were relaxed by a learned potential and then loosely by DFT, which in a few left the potential's cell as it was.", "In our tests the cohesive energies of Th to Cm missed by up to 1 eV per atom.", "A label such as O1 counts that element's sites, in the structure's order.", "The formation energy is relative to bcc Li, α-Np and O₂ molecules.", "Our list of phases has no other structure of this formula, so none was compared.", "A partly filled 5f shell has several states in r²SCAN, and a calculation can end in one that is up to 0.1 eV per atom above the lowest, with another gap and another ranking of the magnetic orders.", "The moments on neptunium are the spins alone, without the orbital moment, which opposes the spin and is usually as large or larger. The real moments on neptunium, and their order, may be quite different, or they may vanish.", "Neptunium has no stable isotope, so this crystal is radioactive.", "Its gap is called direct or indirect in the zone of the magnetic cell, which is twice as large as the crystal's primitive cell and folds its bands. r²SCAN puts the filled 5f levels of neptunium too high and the empty ones too low, so the real gap may be much wider than r²SCAN's, as it was by 1.5 to 2 eV in our tests of three dioxides.", "With spin–orbit coupling a gap in r²SCAN is usually too narrow, so it needn't be nearer the real one than the gap without.", "r²SCAN can choose the wrong magnetic order, or give one to a crystal that really has none."], "caution": "Some of these results are doubtful; see the notes after them.", "values": {"formation_energy_eV_per_atom": -2.789, "energy_above_hull_meV_per_atom": 47, "cohesive_energy_eV_per_atom": 5.46, "band_gap_eV": 1.2, "gap_is_direct": false, "least_direct_gap_eV": 1.26, "density_g_per_cm3": 6.61, "volume_Å3_per_atom": 12.52, "magnetic_order": "antiferromagnetic", "kind_of_order_is_decided_in_this_method": true, "net_moment_μB_per_formula_unit": 0.0, "formation_energy_with_spin_orbit_eV_per_atom": -2.812, "band_gap_with_spin_orbit_eV": 1.07, "dimensions_of_bonding": 3, "is_polar": false, "nearest_neighbours_Å": {"Li–O": 1.89, "Np–O": 2.24}, "neighbours": {"Li": "5 O (1 at 1.89, 2 at 2.24 and 2 at 2.31 Å) [LiO₅ trigonal bipyramid]", "Np": "6 O at 2.24 Å [NpO₆ octahedron, angles 76 to 104°]", "O1": "2 Np at 2.24 Å and 4 Li at 2.31 Å", "O2": "3 Li (1 at 1.89 and 2 at 2.24 Å) and 2 Np at 2.24 Å"}, "shortest_distances_of_other_pairs_Å": {"Li–Li": 2.86, "Li–Np": 3.22, "Np–Np": 3.51}, "lowest_mixture_of_other_formulas": [{"formula": "Li2O", "space_group": "Fm-3m", "share_of_atoms": 0.5, "formation_energy_eV_per_atom": -1.982, "structure_is_from": "the Materials Project"}, {"formula": "NpO2", "space_group": "Fm-3m", "share_of_atoms": 0.5, "formation_energy_eV_per_atom": -3.689, "structure_is_from": "the Materials Project"}], "energy_above_that_mixture_meV_per_atom": 47}, "structure": {"cell": {"a": 4.478, "b": 9.545, "c": 3.514}, "sites": [["Li", "4i", 0, 0.1568, 0], ["Np", "2c", 0.5, 0, 0.5], ["O", "2d", 0, 0, 0.5], ["O", "4i", 0, 0.355, 0]], "relaxed_in": "r²SCAN", "before_relaxation": {"source": "a calculated one, made by putting other elements into a structure from the Materials Project or the Crystallography Open Database and relaxing it with the learned potential PET-OMat", "space_group": "Cmmm", "cell": {"a": 4.461, "b": 9.609, "c": 3.495}, "sites": [["Li", "4i", 0, 0.1565, 0], ["Np", "2c", 0.5, 0, 0.5], ["O", "2d", 0, 0, 0.5], ["O", "4i", 0, 0.3559, 0]]}}, "notes_on_the_results": {"notes": ["Through its 5 O, Li shares edges with 3 Li and 4 Np, and corners with 6 Li (Li–O–Li 99 to 180°) and 2 Np. Through its 6 O, Np shares edges with 8 Li and 2 Np, and corners with 4 Li and 2 Np (Np–O–Np 180°).", "The relaxed crystal is itself among the listed phases, one from OQMD.", "In its magnetic order, a distortion strains the crystal by up to 0.7% and shifts atoms by up to 0.05 Å, which is averaged out in the structure that is given."]}, "run_times": {"relaxation_and_ground_state": ["r²SCAN single point, 8 runs: from 12 s (6 atoms, 360 k-points, light settings) to 2.0 min (6 atoms, 1,152 k-points, spin-polarised) on 4 vCPUs (Intel Xeon), summing to 5.3 min.", "r²SCAN single point, 6 runs (spin-polarised): from 10 s (12 atoms, 192 k-points, light settings) to 53 s (12 atoms, 252 k-points) on 16 vCPUs (Intel Xeon), summing to 2.5 min.", "r²SCAN relaxation (6 atoms, 240 k-points, spin-polarised, 8 steps): 87 s on 4 vCPUs (Intel Xeon).", "r²SCAN relaxation, 4 runs (spin-polarised): from 53 s (6 atoms, 504 k-points, 7 steps) to 3.1 min (12 atoms, 252 k-points, 12 steps) on 16 vCPUs (Intel Xeon), summing to 6.2 min.", "r²SCAN single point with band energies, 2 runs (12 atoms, 252 k-points, spin-polarised): 24 s (bands at 25 k-points) and 31 s (bands at 128 k-points) on 16 vCPUs (Intel Xeon).", "r²SCAN single point with band energies (12 atoms, 36 k-points, bands at 16 k-points, spin-polarised): 29 s on 4 vCPUs (Intel Xeon).", "r²SCAN+SOC single point with band energies, 2 runs (12 atoms, 36 k-points): 97 s (bands at 16 k-points) and 4.8 min (with a search for the band edges over many further k-points) on 16 vCPUs (Intel Xeon).", "Together these used 4.8 vCPU-hours."]}}